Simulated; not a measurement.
{"formula": "Cs3Pu(PO4)2", "space_group": "C2/m", "property": "Bader charges", "method": {"name": "r²SCAN+U (U = 1 eV on Pu), with Bader's analysis of the density", "program": "our DFT code", "known_error": "In our tests on over 100 crystals, our DFT code's and VASP's mean charges of an element differed by 0.01 e in the median, and by about 0.3 e at most, in perchlorates, where our DFT code's match a calculation with all the electrons."}, "notes": ["A Bader charge is not an oxidation state: in a salt it's usually smaller, and in an alloy it also counts how the atoms share the space.", "Our own script averages the atoms' charges, and gives any maximum of the density on a bond between two like atoms of a non-metal or metalloid to those atoms.", "The values leave out spin–orbit coupling.", "The remaining notes are on the crystal's structure and ground state.", "An order of f orbitals can distort a crystal far more here than it really does.", "With spin–orbit coupling a gap in r²SCAN+U is usually too narrow, so it needn't be nearer the real one than the gap without.", "r²SCAN+U can choose the wrong magnetic order, or give one to a crystal that really has none."], "caution": "The crystal's structure or ground state is in some doubt; see the notes after the results.", "values": {"mean_charges_e": {"Cs": 0.87, "Pu": 2.26, "P": 3.85, "O": -1.57}, "mean_basin_volumes_Å3": {"Cs": 33.2, "Pu": 18.8, "P": 2.8, "O": 16.9}}, "structure": {"cell": {"a": 10.277, "b": 5.88, "c": 8.566, "beta": 90.35}, "sites": [["Cs", "2a", 0, 0, 0], ["Cs", "4i", 0.3272, 0, 0.2347], ["Pu", "2c", 0, 0, 0.5], ["P", "4i", 0.3378, 0, 0.7162], ["O", "4i", 0.2001, 0, 0.6402], ["O", "4i", 0.3266, 0, 0.8933], ["O", "8j", 0.0869, 0.2847, 0.3379]], "relaxed_in": "r²SCAN+U (U = 1 eV on Pu)", "starting_structure": "a calculated one from the Alexandria database"}, "ground_state": {"method": "r²SCAN+U", "program": "our DFT code", "energy_above_hull_meV_per_atom": 0, "magnetic_order": "ferromagnetic", "kind_of_order_is_decided_in_this_method": false}, "notes_on_the_results": {"notes": ["The remaining notes are on the crystal's structure and ground state.", "The crystal's relaxation began in space group P-3m1 with 14 atoms in the primitive cell, and didn't keep that symmetry.", "The ground state's moments on plutonium are the spins alone, without the orbital moments that spin–orbit coupling brings. The real moments on plutonium, and their order, may be quite different, or they may vanish.", "The magnetic order is undecided, since the lowest states are too close to rank with confidence."]}, "run_times": {"this_property": ["Our DFT code, r²SCAN+U single point with Bader charges (14 atoms, 196 k-points, spin-polarised): 64 s on 16 vCPUs (Intel Xeon)."]}}